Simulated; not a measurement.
{"formula": "MgAl2O4", "space_group": "Fd-3m", "property": "doping limits", "method": {"name": "r²SCAN supercells of the charged native defects, at one k-point, corrected for their size, and set against HSE06's band edges, with the energies of some that come near setting a limit from a larger supercell of 182 atoms", "program": "VASP 6.6.1, with our DFT code for the band edges and the permittivity, and pydefect 0.10.1 for the correction", "known_error": "Where two crystals' limits differed by 0.75 eV or more, the one with the lower value had reached the higher measured carrier density in 26 of 26 p-type pairs, mostly against three oxides, and 36 of 47 n-type ones, and in wide gaps the limits can be too hopeful by 0.7 eV or more."}, "notes": ["The limits are from vacancies of Mg, Al and O; interstitial Mg, Al and O; the antisites O on Mg, O on Al, Mg on O, Al on O, Al on Mg and Mg on Al. Net charges are in brackets, with any spin. With its electrons paired, each is taken at its usual charges, or, if it has none, at growing charges of both signs, up to one that is too great for it, and beyond 4 only as far as its ions' full charges lead. Unpaired electrons are tried where one of those states has a level for them. A listed state needn't be the defect's stable one anywhere in the gap, and at a high charge may include carriers that the host traps beside it. The supercell has 84 atoms, and its images lie 9.9 Å apart. There, at one mean-value k-point, away from Γ, VASP relaxed 75 defect structures with PBEsol, and then, with r²SCAN, each defect's best at each charge that it held. A relaxation stops, often at its first step in the second functional, once it is predicted to gain under 4 meV more in the first or 8 meV in the second, and that gain is counted. One that runs out of steps may have up to 50 meV left. The size correction (after Kumagai and Oba) uses a static permittivity of 7.9.", "A limit is the Fermi level at which the first of these native defects costs nothing, and says nothing of whether a dopant dissolves or is shallow.", "The remaining notes are on the crystal's structure and ground state.", "The gap in r²SCAN is typically 20 to 30% too narrow, by our tests."], "caution": "Some of these results are doubtful; see the notes after them.", "structure": {"origin_choice": 2, "cell": {"a": 8.085}, "sites": [["Mg", "8a", 0.125, 0.125, 0.125], ["Al", "16d", 0.5, 0.5, 0.5], ["O", "32e", 0.2636, 0.2636, 0.2636]], "relaxed_in": "r²SCAN", "starting_structure": "a measured one from the Crystallography Open Database"}, "values": {"host_band_gap_eV": 7.18, "p_type_limit_above_valence_band_eV": 2.44, "n_type_limit_below_conduction_band_eV": null, "growth_for_these_limits": "the best for each doping", "are_only_lower_bounds": true}, "ground_state": {"method": "r²SCAN", "program": "our DFT code", "energy_above_hull_meV_per_atom": 0, "magnetic_order": "none"}, "notes_on_the_results": {"notes": ["Aligned by the mean electrostatic potential, HSE06's valence-band top lies 0.86 eV below r²SCAN's, and its conduction-band bottom 0.11 eV above r²SCAN's, whose gap is 6.20 eV with the supercell's settings. The chemical potentials are bounded by the crystal's competing phases, calculated in our DFT code with r²SCAN at 0 K, and by O₂ at 1000 K and 1 bar, with free energies from CODATA and the NIST-JANAF tables. Any lower form of its own formula is ignored.", "With r²SCAN, VASP also relaxed the defects that come within 0.2 eV of setting the p-type limit in a larger supercell, of 182 atoms whose images lie 12.8 Å apart, and corrected them likewise. That changed their energies by −0.02 eV for Al on Mg (+). The results include those changes, while the structures and the other defects' energies are the first cell's. The first cell alone gave a p-type limit of 2.42 eV. In our tests, doubling the cell once more moved such defects' pinning levels by 0.03 eV on average, either way, and by 0.16 at most.", "p-type limit: 2.44 eV, counted from the valence-band top into the gap. With the Fermi level there, Al on Mg (+) costs nothing. This is in the growth that favours p-type doping most, with chemical potentials, counted from the elements at 0 K, of −4.85 eV for Mg, −6.77 eV for Al and −1.10 eV for O, in equilibrium with O₂ gas at 1000 K and 1 bar and solid MgO from the Materials Project.", "In that growth, with the Fermi level at the valence-band top, the formation energies, in the order in which the donors would pin it, are −2.44 eV for Al on Mg (+), −1.31 eV for interstitial Mg (2+), −1.23 eV for the O vacancy (2+), −1.01 eV for interstitial Al (3+), −1.21 eV for Mg on O (4+), −1.19 eV for Al on O (5+), 1.01 eV for Al on O (4+, spin 1/2), 1.22 eV for Mg on O (3+, spin 1/2), 3.42 eV for Al on O (3+), 3.62 eV for O on Mg (3+, spin 1/2), 1.99 eV for the O vacancy (+, spin 1/2), 4.00 eV for O on Mg (2+), 4.34 eV for Mg on O (2+), 8.77 eV for Al on O (2+, spin 1/2), 4.74 eV for O on Mg (+, spin 1/2), 7.35 eV for O on Al (+) and 14.68 eV for Al on O (+). Al on Mg (+) has 4 O at 1.81 Å, where Mg had 4 O at 1.94 Å.", "n-type limit: not settled, since a calculation gave no energy for interstitial O (2−), which might pin first. The structures that did settle put it at 1.10 eV or more, counted from the conduction-band bottom into the gap. With the Fermi level at that value, Mg on Al (−) costs nothing. This is with chemical potentials, counted from the elements at 0 K, of −0.72 eV for Mg, 0.00 eV for Al and −5.51 eV for O, in equilibrium with elemental Al and solid Al₂O₃ from the Materials Project.", "In that growth, with the Fermi level at the conduction-band bottom, the formation energies, in the order in which the acceptors would pin it, are −1.10 eV for Mg on Al (−), −0.94 eV for the Mg vacancy (2−), −0.55 eV for the Al vacancy (3−), 3.35 eV for O on Al (5−), 3.99 eV for O on Mg (4−), 5.50 eV for O on Al (4−, spin 1/2), 3.40 eV for the Al vacancy (2−, spin 1/2), 5.49 eV for O on Mg (3−, spin 1/2), 6.96 eV for O on Al (3−), 8.41 eV for Al on O (3−), 11.53 eV for Mg on O (4−), 10.31 eV for Mg on O (3−, spin 1/2), 6.97 eV for O on Mg (2−), 4.09 eV for the Mg vacancy (−, spin 1/2), 8.41 eV for Al on O (2−, spin 1/2), 9.85 eV for Mg on O (2−), 10.17 eV for O on Al (2−, spin 1/2), 8.43 eV for Al on O (−, spin 1), 9.61 eV for Mg on O (−, spin 1/2), 10.71 eV for O on Mg (−, spin 1/2) and 14.77 eV for O on Al (−). Where a defect costs more at a greater charge, by these energies it never takes that charge with the Fermi level in the gap. Mg on Al (−) has 6 O at 2.04 Å, where Al had 6 O at 1.92 Å.", "HSE06 often falls short in a gap this wide. DD-RSH-CAM, a hybrid whose exact exchange follows the crystal's screening in r²SCAN, puts the band edges 9.3 eV apart, by our DFT code and without spin–orbit coupling. In oxides that is often 0.5 eV or more too wide. With its edges in place of HSE06's, the same defects would give a p-type limit of 4.04 eV. That can't be trusted across so large a difference, but the limits from HSE06 are probably too hopeful.", "O on Mg (4+), O on Al (3+) and O on Al (2+) are left out, since each doesn't hold that charge here, and takes electrons from the valence band or from distant atoms. Whether a defect holds a charge was tested only in PBEsol or r²SCAN, so a state that is left out might be held with the Fermi level between r²SCAN's band edge and HSE06's."]}, "run_times": {"this_property": ["Our DFT code, r²SCAN single point (14 atoms, 4×4×4 k-mesh): 5 s on 4 vCPUs (AMD EPYC).", "Our DFT code, HSE06 single point with band energies (14 atoms, 4×4×4 k-mesh, bands at 1 k-point): 14 s on 16 vCPUs (AMD EPYC).", "Our DFT code, r²SCAN single point with band energies (14 atoms, 5×5×5 k-mesh, bands at 4 k-points): 4 s on 4 vCPUs (AMD EPYC).", "Our DFT code, r²SCAN DFPT Γ-point phonons, permittivity and Born charges with their ground state (14 atoms, 4×4×4 k-mesh, 4×4×4 k-mesh for the density and further k-points of its own for the field's response): 30 s on 4 vCPUs (AMD EPYC).", "pydefect, finite-size charge corrections, 114 runs: 1 to 4 s each on 4 vCPUs, summing to 5.1 min.", "Our DFT code, r²SCAN DFPT permittivity and Born charges with their ground state (14 atoms, 4×4×4 k-mesh, 4×4×4 k-mesh for the density and further k-points of its own for the field's response): 6 s on 4 vCPUs (Intel Xeon 6975P-C).", "Our DFT code, RPA@r²SCAN dielectric matrix at one q-point with its ground state (14 atoms, 4 k-points, 1,186 empty bands, 150 eV screening cutoff): 5 s on 16 vCPUs (AMD EPYC).", "Our DFT code, DD-RSH-CAM single point (14 atoms, 4×4×4 k-mesh): 6 s on 16 vCPUs (AMD EPYC).", "Our DFT code, DD-RSH-CAM's screened stand-in single point with band energies (14 atoms, 4×4×4 k-mesh, bands at 1 k-point): 36 s on 16 vCPUs (Intel Xeon).", "Its runs, timed or not, include those on the perfect crystal, and any on an element, but not those behind its hull of competing phases."]}}